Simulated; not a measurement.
{"formula": "PbC12N4H10Cl2", "space_group": "P-1", "property": "spin–orbit splittings at the band edges", "method": {"name": "r²SCAN with spin–orbit coupling", "program": "dft", "known_error": "In our tests on 11 semiconductors with no atom heavier than tellurium, r²SCAN's split-off energies were typically 5% under the measured ones (in Carrier and Wei, arXiv:cond-mat/0403409), while its gaps are usually too narrow, and its spin splittings have had only one test against measurement (Sakano et al., arXiv:1205.3005)."}, "notes": ["The bands, and so the gap, were made self-consistent with spin–orbit coupling, with no atom moved.", "The crystal has an inversion, which with time reversal keeps every level twofold, so no band's spins are split.", "Coordinates of k are in the reciprocal axes of the conventional cell.", "The remaining notes are on the crystal's structure and ground state.", "Without spin–orbit coupling, the gap in r²SCAN+rVV10 of a halide of Tl or Pb is typically about 10% too narrow."], "structure": {"cell": {"a": 4.014, "b": 8.847, "c": 10.913, "alpha": 110.56, "beta": 94.69, "gamma": 90.06}, "sites": [["Pb", "1a", 0, 0, 0], ["C", "2i", 0.0352, 0.4098, 0.803], ["C", "2i", 0.0889, 0.3062, 0.8722], ["C", "2i", 0.1731, 0.6421, 0.3138], ["C", "2i", 0.243, 0.5303, 0.383], ["C", "2i", 0.2426, 0.8948, 0.2823], ["C", "2i", 0.312, 0.7992, 0.3574], ["N", "2i", 0.0476, 0.8429, 0.1688], ["N", "2i", 0.4836, 0.5612, 0.4743], ["H", "2i", 0.0927, 0.4183, 0.3524], ["H", "2i", 0.1519, 0.5298, 0.8387], ["H", "2i", 0.2478, 0.3424, 0.964], ["H", "2i", 0.3485, 0.0167, 0.3112], ["H", "2i", 0.475, 0.8431, 0.4476], ["Cl", "2i", 0.4677, 0.7859, 0.8453]], "relaxed_in": "r²SCAN+rVV10", "starting_structure": "a measured one from the Crystallography Open Database"}, "values": {"r²SCAN_gap_without_the_coupling_eV": 2.01, "r²SCAN_gap_with_the_coupling_eV": 1.99, "valence_top_at": "near k = (0.15, 0.28, −0.26)", "conduction_bottom_at": "zone-boundary point k = (0, 0.5, −0.5)", "valence_spin_splitting_meV": 0, "valence_spin_splitting_coefficient_α_eV_Å": 0, "conduction_spin_splitting_meV": 0, "conduction_spin_splitting_coefficient_α_eV_Å": 0}, "ground_state": {"method": "r²SCAN+rVV10", "program": "dft", "energy_above_hull_meV_per_atom": 258, "magnetic_order": "none"}, "notes_on_the_results": {"notes": ["Without the coupling, neither edge is a threefold level that lies clear of the other bands, so no split-off energy is given."]}, "run_times": {"this_property": ["r²SCAN single point, 2 runs (29 atoms): 6 s (30 k-points) and 17 s (120 k-points) on 16 vCPUs (AMD EPYC).", "r²SCAN single point with band energies, 3 runs (29 atoms, 30 k-points): from 7 s (bands at 15 k-points) to 19 s (bands at 108 k-points) on 16 vCPUs (AMD EPYC), summing to 35 s.", "r²SCAN+SOC single point with band energies (29 atoms, 30 k-points, with a search for the band edges over many further k-points): 23 s on 16 vCPUs (AMD EPYC).", "Together these used 22 vCPU-minutes."]}}